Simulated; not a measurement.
{"formula": "Pd4AgBi", "space_group": "C2/m", "property": "relaxed structure and formation energy", "method": {"name": "r²SCAN", "program": "dft", "known_error": "On alloys and other crystals with few anions or none in our tests, it missed measured formation enthalpies by 0.05 eV per atom and volumes by 1.5% on average. Its competing phases and elements may have used any of our builds. Put on one zero, their energies agreed within 0.13 meV per atom in nine of ten, but about one magnetic run in fifty ended in another state."}, "notes": ["A learned potential took the relaxation's first steps, and DFT finished it. No distortion of lower symmetry was looked for, except any that an order of spins or orbitals brings, so the crystal may be unstable against one.", "The hull is built from a list of measured and predicted phases of these elements, in the same method. Most of those were relaxed by a learned potential and then loosely by DFT, which in a few left the potential's cell as it was.", "In our tests the cohesive energies of 22 transition metals missed by 0.4 eV per atom on average, and a compound carries its elements' errors in proportion.", "Without spin–orbit coupling, which lowers free atoms of Tl, Pb, Bi and Po, the cohesive energy is too high.", "The states at the Fermi level are averaged over about 0.1 eV.", "A label such as Pd1 counts that element's sites, in the structure's order.", "The formation energy is relative to fcc Pd (ferromagnetic in r²SCAN, unlike the real metal; the moments lower that metal by about 10 meV per Pd atom), fcc Ag and rhombohedral Bi.", "Our list of phases has no other structure of this formula, so none was compared."], "values": {"formation_energy_eV_per_atom": -0.154, "energy_above_hull_meV_per_atom": 38, "cohesive_energy_eV_per_atom": 3.75, "band_gap_eV": 0.0, "states_at_fermi_level_per_eV_per_atom": 0.39, "unenhanced_sommerfeld_coefficient_mJ_per_K2_per_mol_of_atoms": 0.92, "density_g_per_cm3": 12.22, "volume_Å3_per_atom": 16.82, "magnetic_order": "none", "formation_energy_with_spin_orbit_eV_per_atom": -0.116, "band_gap_with_spin_orbit_eV": 0.0, "states_at_fermi_level_with_spin_orbit_per_eV_per_atom": 0.43, "dimensions_of_bonding": 3, "is_polar": false, "nearest_neighbours_Å": {"Pd–Pd": 2.81, "Pd–Ag": 2.83, "Pd–Bi": 2.87}, "neighbours": {"Pd1": "7 Pd at 2.81 to 2.99 Å, 3 Ag (1 at 2.83 and 2 at 2.87 Å) and 2 Bi at 2.89 Å [cuboctahedron]", "Pd2": "2 Ag at 2.84 Å, 7 Pd at 2.86 to 2.99 Å and 3 Bi (1 at 2.87 and 2 at 2.88 Å) [cuboctahedron]", "Ag": "10 Pd (2 at 2.83, 4 at 2.84 and 4 at 2.87 Å) and 2 Bi at 2.94 Å [cuboctahedron]", "Bi": "10 Pd (2 at 2.87, 4 at 2.88 and 4 at 2.89 Å) and 2 Ag at 2.94 Å [cuboctahedron]"}, "lowest_mixture_of_other_formulas": [{"formula": "Pd5Ag2Bi", "space_group": "I4/mmm", "share_of_atoms": 0.667, "formation_energy_eV_per_atom": -0.169, "structure_is_from": "Alexandria"}, {"formula": "Pd3Bi", "space_group": "Pmma", "share_of_atoms": 0.333, "formation_energy_eV_per_atom": -0.239, "structure_is_from": "the Materials Project"}], "energy_above_that_mixture_meV_per_atom": 38}, "structure": {"cell": {"a": 9.084, "b": 4.013, "c": 5.871, "beta": 109.39}, "sites": [["Pd", "4i", 0.3303, 0, 0.161], ["Pd", "4i", 0.3347, 0, 0.6726], ["Ag", "2a", 0, 0, 0], ["Bi", "2c", 0, 0, 0.5]], "relaxed_in": "r²SCAN", "before_relaxation": {"source": "a calculated one from the Alexandria database", "space_group": "C2/m", "cell": {"a": 9.155, "b": 4.069, "c": 5.92, "beta": 109.37}, "sites": [["Pd", "4i", 0.3301, 0, 0.1609], ["Pd", "4i", 0.3339, 0, 0.6728], ["Ag", "2a", 0, 0, 0], ["Bi", "2c", 0, 0, 0.5]]}}, "notes_on_the_results": {"notes": ["The values with spin–orbit coupling rest on a further run, with no atom moved. All the others leave it out. In our tests on four compounds of Pb, formation energies lay 0.12 eV per atom below measured enthalpies on average without the coupling, and 0.03 below with it. The coupling's change in the states at the Fermi level is only rough, above all near a band's edge, since its tetrahedra aren't corrected for the bands' curvature.", "No lower state came from starting with parallel spins."]}, "run_times": {"relaxation_and_ground_state": ["The learned potential PET-MAD, first guess at the structure, which DFT may not use (6 atoms): 15 s on 4 vCPUs (AMD EPYC).", "r²SCAN single point, 5 runs (6 atoms): from 7 s (288 k-points, light settings) to 18 s (972 k-points) on 4 vCPUs, summing to 63 s.", "r²SCAN relaxation (6 atoms, 432 k-points, 6 steps): 10 s on 16 vCPUs (AMD EPYC).", "r²SCAN single point with band energies (6 atoms, 480 k-points, bands at 577 k-points): 11 s on 16 vCPUs (AMD EPYC).", "r²SCAN single point with density of states (6 atoms, 240 k-points, 1,920-point k-mesh for the density of states): 9 s on 16 vCPUs (AMD EPYC).", "r²SCAN+SOC single point with density of states (6 atoms, 240 k-points, 1,920-point k-mesh for the density of states): 37 s on 16 vCPUs (AMD EPYC).", "Together these used 23 vCPU-minutes."]}}